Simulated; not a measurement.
{"series": "On surfaces of ZrF₄, a metal atom takes 3 hfac in exchange for the surface's halide", "what_changes": "the face or the site", "about": "These values are gathered from the members' own records, and the series may have further members that aren't given here. A pair of members is compared in the methods that have both. The methods disagree on it if two put it in opposite orders, each by more than any stated margin, and it's otherwise too close to tell if one is within that margin. Signs are counted likewise. A percentage is null where the mean size is within the margin. Agreement between methods doesn't show that they're right.", "quantities": [{"quantity": "the energy to take up the last ligand from its acid, in eV", "methods_and_checks": ["A model of a step in thermal atomic layer etching. Materials and reagents are varied systematically, so this pair needn't be a known or workable etch. Each value is the energy of its equation's right side less the left, so a large positive one is a very unfavourable step. What isn't in square brackets is a gas. Each gas is the one written molecule, though some would condense or form dimers, as those of Al and Ga do strongly. Plane-wave PAW DFT, with no zero-point terms. Learned potentials proposed the structures, r²SCAN+rVV10 converged them, and any other method is a single point on those. RPBE has no dispersion term, so can put a state that dispersion binds, as it does a large adsorbed molecule, far too high. This sort missed our check against the temperatures at which chlorosilanes and TiCl₄ begin to etch fluoride powders, which tests only an order. Over 17 cases, the energy of an atom's whole removal from one flat face in r²SCAN+rVV10 put 28 of 38 like pairs (74%) in the measured order, where the mark was 75% and chance gives 50%. Those cases rest on seven slabs, and no other ligand or sort of surface was tested. With two or more ligands on the atom, one search alone can miss a far lower form. "], "members": [{"member": "amorphous ZrF₄", "note": "[Zr with 2 hfac] + Hhfac → [Zr with 3 hfac] + HF. hfac is hexafluoroacetylacetonate. By a learned potential, the surface with 3 hfac on its Zr atom and 3 F fewer is metastable by about 0.6 eV. Its own record lists a doubt.", "r²SCAN+rVV10": 0.48, "HSE06-D3(BJ)": 1.01, "rev-vdW-DF2": 0.9, "RPBE": 2.95, "ωB97M-V": 0.45}, {"member": "β-ZrF₄(-111)", "note": "[Zr with 2 hfac] + Hhfac → [Zr with 3 hfac] + HF. With 3 hfac, the Zr atom has moved 2.3 Å from its site, and is already partly removed. hfac is hexafluoroacetylacetonate. By a learned potential, the surface with 3 hfac on its Zr atom and 3 F fewer is metastable by about 0.4 eV.", "r²SCAN+rVV10": -0.08, "HSE06-D3(BJ)": 0.2, "rev-vdW-DF2": 0.08, "RPBE": 1.0, "ωB97M-V": -0.14}, {"member": "β-ZrF₄(100)", "note": "[Zr with 2 hfac] + Hhfac → [Zr with 3 hfac] + HF. hfac is hexafluoroacetylacetonate. By a learned potential, the surface with 3 hfac on its Zr atom and 3 F fewer is metastable by about 0.3 eV. Its own record lists a doubt.", "r²SCAN+rVV10": 0.37, "HSE06-D3(BJ)": 0.79, "rev-vdW-DF2": 0.83, "ωB97M-V": 0.36}, {"member": "β-ZrF₄(100) with one added ZrF₄ unit", "note": "[Zr with 2 hfac] + Hhfac → [Zr with 3 hfac] + HF. It starts from a rebuilt surface, 0.06 eV below the prepared one in r²SCAN+rVV10, in which the Zr atom has 6 F as neighbours. HSE06-D3(BJ), rev-vdW-DF2 and above all RPBE put the prepared surface below the rebuilt one, which shifts their values wherever only one side is rebuilt. With 2 hfac, 1 of the surface's own F has gone to a new site, and that state's energy includes this, on which the methods can differ much. With 3 hfac, 1 of the surface's own F has gone to a new site, and that state's energy includes this, on which the methods can differ much. hfac is hexafluoroacetylacetonate. Its own record lists a doubt.", "r²SCAN+rVV10": -0.17, "HSE06-D3(BJ)": 0.18, "rev-vdW-DF2": 0.11, "RPBE": 1.51, "ωB97M-V": -0.21}]}, {"quantity": "the energy for the atom to leave with its ligands, in eV", "methods_and_checks": ["A model of a step in thermal atomic layer etching. Materials and reagents are varied systematically, so this pair needn't be a known or workable etch. Each value is the energy of its equation's right side less the left, so a large positive one is a very unfavourable step. What isn't in square brackets is a gas. Each gas is the one written molecule, though some would condense or form dimers, as those of Al and Ga do strongly. Plane-wave PAW DFT, with no zero-point terms. Learned potentials proposed the structures, r²SCAN+rVV10 converged them, and any other method is a single point on those. RPBE has no dispersion term, so can put a state that dispersion binds, as it does a large adsorbed molecule, far too high. This sort missed our check against the temperatures at which chlorosilanes and TiCl₄ begin to etch fluoride powders, which tests only an order. Over 17 cases, the energy of an atom's whole removal from one flat face in r²SCAN+rVV10 put 28 of 38 like pairs (74%) in the measured order, where the mark was 75% and chance gives 50%. Those cases rest on seven slabs, and no other ligand or sort of surface was tested. With two or more ligands on the atom, one search alone can miss a far lower form. "], "members": [{"member": "amorphous ZrF₄", "note": "[Zr with 3 hfac] → [vacancy] + ZrF(hfac)₃. By a learned potential, the surface with 3 hfac on its Zr atom and 3 F fewer is metastable by about 0.6 eV. Its own record lists a doubt.", "r²SCAN+rVV10": 2.86, "HSE06-D3(BJ)": 1.89, "rev-vdW-DF2": 1.61, "ωB97M-V": 2.86}, {"member": "β-ZrF₄(-111)", "note": "[Zr with 3 hfac] → [vacancy] + ZrF(hfac)₃. With 3 hfac, the Zr atom has moved 2.3 Å from its site, and is already partly removed. By a learned potential, the surface with 3 hfac on its Zr atom and 3 F fewer is metastable by about 0.4 eV.", "r²SCAN+rVV10": 2.33, "HSE06-D3(BJ)": 1.88, "rev-vdW-DF2": 1.55, "RPBE": -1.26, "ωB97M-V": 2.32}, {"member": "β-ZrF₄(100)", "note": "[Zr with 3 hfac] → [vacancy] + ZrF(hfac)₃. By a learned potential, the surface with 3 hfac on its Zr atom and 3 F fewer is metastable by about 0.3 eV. Its own record lists a doubt.", "r²SCAN+rVV10": 3.3, "HSE06-D3(BJ)": 2.34, "rev-vdW-DF2": 1.71, "ωB97M-V": 3.32}, {"member": "β-ZrF₄(100) with one added ZrF₄ unit", "note": "[Zr with 3 hfac] → [vacancy] + ZrF(hfac)₃. It starts from a rebuilt surface, 0.06 eV below the prepared one in r²SCAN+rVV10, in which the Zr atom has 6 F as neighbours. HSE06-D3(BJ), rev-vdW-DF2 and above all RPBE put the prepared surface below the rebuilt one, which shifts their values wherever only one side is rebuilt. With 3 hfac, 1 of the surface's own F has gone to a new site, and that state's energy includes this, on which the methods can differ much. Its own record lists a doubt.", "r²SCAN+rVV10": 2.8, "HSE06-D3(BJ)": 2.08, "rev-vdW-DF2": 1.78, "RPBE": -1.57, "ωB97M-V": 2.81}]}, {"quantity": "the energy of the whole removal from this site, in eV", "methods_and_checks": ["A model of a step in thermal atomic layer etching. Materials and reagents are varied systematically, so this pair needn't be a known or workable etch. Each value is the energy of its equation's right side less the left, so a large positive one is a very unfavourable step. What isn't in square brackets is a gas. Each gas is the one written molecule, though some would condense or form dimers, as those of Al and Ga do strongly. Plane-wave PAW DFT, with no zero-point terms. Learned potentials proposed the structures, r²SCAN+rVV10 converged them, and any other method is a single point on those. RPBE has no dispersion term, so can put a state that dispersion binds, as it does a large adsorbed molecule, far too high. This sort missed our check against the temperatures at which chlorosilanes and TiCl₄ begin to etch fluoride powders, which tests only an order. Over 17 cases, the energy of an atom's whole removal from one flat face in r²SCAN+rVV10 put 28 of 38 like pairs (74%) in the measured order, where the mark was 75% and chance gives 50%. Those cases rest on seven slabs, and no other ligand or sort of surface was tested. With two or more ligands on the atom, one search alone can miss a far lower form. "], "members": [{"member": "amorphous ZrF₄", "note": "[surface] + 3 Hhfac → [vacancy] + ZrF(hfac)₃ + 3 HF. Its own record lists a doubt.", "r²SCAN+rVV10": 2.46, "HSE06-D3(BJ)": 2.36, "rev-vdW-DF2": 2.2, "ωB97M-V": 2.34}, {"member": "β-ZrF₄(-111)", "note": "[surface] + 3 Hhfac → [vacancy] + ZrF(hfac)₃ + 3 HF.", "HSE06-D3(BJ)": 2.04, "rev-vdW-DF2": 1.83, "RPBE": 1.41, "ωB97M-V": 2.1}, {"member": "β-ZrF₄(100)", "note": "[surface] + 3 Hhfac → [vacancy] + ZrF(hfac)₃ + 3 HF. Its own record lists a doubt.", "r²SCAN+rVV10": 2.94, "HSE06-D3(BJ)": 2.72, "rev-vdW-DF2": 2.37, "RPBE": 1.54, "ωB97M-V": 2.85}, {"member": "β-ZrF₄(100) with one added ZrF₄ unit", "note": "[surface] + 3 Hhfac → [vacancy] + ZrF(hfac)₃ + 3 HF. It starts from a rebuilt surface, 0.06 eV below the prepared one in r²SCAN+rVV10, in which the Zr atom has 6 F as neighbours. HSE06-D3(BJ), rev-vdW-DF2 and above all RPBE put the prepared surface below the rebuilt one, which shifts their values wherever only one side is rebuilt. Its own record lists a doubt.", "r²SCAN+rVV10": 1.59, "HSE06-D3(BJ)": 1.16, "RPBE": 0.02, "ωB97M-V": 1.48}]}]}